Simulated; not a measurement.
{"kind": "the pinning of a ferroelectric domain wall by a point defect", "material": "ZrO₂", "phase": "the polar orthorhombic phase (Pca2₁), with its long axis a, its polar and spacer layers of oxygen stacked along b, and its polar axis c. Its non-polar parent is taken as the cubic fluorite", "condition": "on its own relaxed lattice", "wall": "180° wall on (100), with the tetragonal pattern reversed and the polar layers in register", "domains": "B is A under the operation (a,b,−c) about a cation's site of the cubic fluorite. The tetragonal pattern is the oxygen columns' alternating shift along a.", "route": "As the wall moves, the threefold oxygens pass through the cations' plane, into the next tetrahedron along c.", "defect": "Al in place of Zr paired with a vacancy of O, with a charge of +1", "site": "at (0, 0, 0) and (0.25, −0.25, 0.25) of the non-polar parent's cell. The oxygen's site has 3 cation neighbours in A and 3 in B", "method": "Plane-wave PAW DFT at 0 K, with no applied field and no zero-point energy, in our DFT code, whose builds are named with the runs below. The main method is r²SCAN+rVV10, on whose forces the structures were relaxed. The periodic cell has 192 sites and two walls, and is 42 Å long. Its vectors are held at the clean cell's, midway through a step. The defect repeats every 7.2 Å along the wall, one to 51 Å², and every energy is for that area. A uniform background balances its charge, with no correction. Its images make a charged sheet, whose field can attract a wall that is more polarisable than a domain. One wall was put at 6 places, 2.6 Å apart. At each, the defect began on its own site, wherever the switching had carried that, and its diffusion wasn't searched. Deep in a domain the defect lies 12.5 Å or more from either wall. Each time DFT relaxed it, the learned potential PET-MAD then relaxed 11 shaken copies, and DFT tried the lowest other forms that it found, and those from the wall's other places, if any. PET-MAD also relaxed up to 25 starts each time with one nearby oxygen moved by about 1 Å. DFT tried up to three low forms from those, and any like forms from the other places, short of a hop, which lowered 2 of the 8 structures, by up to 0.10 eV. Switching carries one part of the defect along, and a wall that leaves it behind wasn't calculated. At its lowest place, the host's moves and any empty site count from a clean cell whose wall lies only about there, which can shift them by 0.1 Å or more. A climbing elastic band joins each place to the next. It began on the clean wall's path, and on another too where PET-MAD found a lower one from other orders of the moving rows. The values in r²SCAN, PBEsol, LDA and HSE06 are single points on the main method's structures, stretched to each one's own lattice, which tend to agree better than separate relaxations would. Our DFT code's energies are on a shifted 2×2×1 k-mesh, at a cutoff of 540 eV (510 in HSE06). Its search for lower electronic states was on for each of those points, which were closed shells, without spin.", "numerical_checks": "For 55 cases in AlN, GaN and ZnO, a cell of 1.5 or 2 times the area, with longer columns, changed 54 bindings by 0.012 eV on average (7% of their mean size, and 0.15 eV at most, though some under 0.04 eV rose by half or more), and one by 0.22 eV, or 46% (GaN's N vacancy with a charge of +3, which took another form in the wider cell). But the barrier through the defect, less the clean wall's, fell in 46 of the 47 that have one, on average by about 100% of its mean size, and in nine enough to change its sign. For three defects in PbTiO₃, at 2.25 times the area, those two changes were 27% and 87%. For six at HfO₂'s Pbca wall, at twice the area, they were 7% and 104%, and for a charged vacancy the second changed sign. At another of HfO₂'s (010) walls three bindings fell by 8 to 38%, most for a charged vacancy that had held the wall partway through a step. So barriers, and such bindings, hold only for the cell that is named. Other walls of fluorites, and the niobates, hadn't been compared so. In 16 cases VASP's bindings on the same structures differed by 4% on average. Three times as many shaken copies changed none of 15 defects in AlN, HfO₂ and PbTiO₃ by over 1 meV, but shakes can miss a lower form altogether. Only fluorites can have had such starts, and the method says if they did. ", "series": ["The 180° wall on (100), with the tetragonal pattern reversed and the polar layers in register, moving so that the threefold oxygens pass through the cations' plane, into the next tetrahedron along c, in ZrO₂, on its own relaxed lattice, with a defect at (0, 0, 0) and (0.25, −0.25, 0.25) of the non-polar parent's cell, in a supercell of 192 sites, changing the defect", "The 180° wall on (100), with the tetragonal pattern reversed and the polar layers in register, moving so that the threefold oxygens pass through the cations' plane, into the next tetrahedron along c, with Al in place of a cation paired with a vacancy of O, with a charge of +1, at (0, 0, 0) and (0.25, −0.25, 0.25) of the non-polar parent's cell, in a supercell of 192 sites, changing the crystal"], "lab_check": "No measured wall energy, barrier or binding energy was found for HfO₂ or ZrO₂, so these values are unchecked. Of the first twelve 180° walls calculated in Hf₀.₅Zr₀.₅O₂, the main method's lowest is the one that is locally Pbca, which is the one that has been imaged (PMC8814215). That is a weak test, since earlier calculations agree. A preprint's line scans find more La at two of HfO₂'s walls than in the domains (arXiv:2603.15041), and our mark, set beforehand, was that La paired with a vacancy binds by over 0.05 eV at more than half of the walls. It does so at four of the six that were calculated, one of them by only 0.07 eV, and the other two give no binding, since the vacancy hops. That too is weak, as it tests only a sign, and our rule for telling a hop was settled after those runs.", "doubts": ["The defect's own distortion blurs where the wall lies, so the wall's places are only numbered, as the bands join them. A wall can slide as it relaxes, and several starts can end as one, so the numbered places needn't be those where it was put, nor evenly spaced.", "Some of these results are doubtful; see the notes after them."], "frame": "The wall lies in the xy plane, with the domain A above it and B below, and a step moves it upwards, so that B grows. From the non-polar parent, A's cations are shifted against its anions towards +x, and B's towards −x, and at a 90° wall both towards +z as well. A row is a line of atoms along x.", "meanings": "The binding energy is how far the lowest of the wall's places lies below the defect deep in the domain that it prefers. It's about zero or negative for a defect that repels the wall. It's counted from the named site, and another may be far lower even in a domain. The highest climb is the largest rise from any place to a later one as the wall passes, where steps beyond those calculated are taken to have the clean barrier.", "binding_energy_eV": {"r²SCAN+rVV10": 0.987, "r²SCAN": 1.044, "PBEsol": 0.952, "LDA": 0.883, "HSE06": 1.122}, "energy_deep_in_B_less_that_deep_in_A_eV": {"r²SCAN+rVV10": -0.012, "r²SCAN": -0.008, "PBEsol": -0.009, "LDA": -0.015, "HSE06": -0.007}, "clean_wall's_barrier_eV": {"r²SCAN+rVV10": 0.077, "r²SCAN": 0.071, "PBEsol": 0.086, "LDA": 0.103, "HSE06": 0.079}, "highest_climb_to_pass_the_defect_upwards_and_downwards_eV": {"r²SCAN+rVV10": [1.063, 1.33], "r²SCAN": [1.115, 1.337], "PBEsol": [1.038, 1.305], "LDA": [0.986, 1.332], "HSE06": [1.2, 1.425]}, "agreement": "The methods agree on the sign of the defect's binding energy to the wall, and span 21% of the largest value. The methods agree on the sign of the highest climb to pass the defect, in the harder direction, less the clean wall's barrier, and span 9% of the largest value.", "as_the_wall_passes": {"states": ["defect deep in A", "wall at place 1", "top of band 1", "wall at place 2", "top of band 2", "wall at place 3, in a changed form", "top of band 3", "wall at place 4, in a changed form", "top of band 4", "wall at place 5, in a changed form", "defect deep in B"], "energies_eV": {"r²SCAN+rVV10": [0.0, 0.014, 0.079, 0.044, 0.331, -0.999, -0.865, -0.899, -0.09, -0.442, -0.012], "r²SCAN": [0.0, 0.016, 0.071, 0.04, 0.284, -1.053, -0.912, -0.965, -0.168, -0.507, -0.008], "PBEsol": [0.0, 0.013, 0.08, 0.035, 0.344, -0.962, -0.821, -0.868, -0.123, -0.448, -0.009], "LDA": [0.0, 0.012, 0.097, 0.043, 0.434, -0.898, -0.764, -0.805, -0.022, -0.398, -0.015], "HSE06": [0.0, 0.019, 0.079, 0.043, 0.297, -1.128, -0.969, -1.043, -0.216, -0.574, -0.007]}}, "in_r²SCAN+rVV10": {"clean_wall_energy_mJ_per_m2": 232, "single_domain": {"lattice_Å": {"a": 5.271, "b": 5.06, "c": 5.083}, "change_of_polarisation_as_the_wall_passes_by_Berry_phases_µC_per_cm2": 132.8}, "deep_in_A": {"Al in place of Zr": {"distances_to_the_nearest_counter_ions_Å": [1.81, 1.86, 1.86, 1.9, 2.16, 2.61, 2.97, 3.39], "Bader_charge": 2.59}, "a vacancy of O": {"distances_of_the_nearest_counter_ions_from_the_empty_site_Å": [2.13, 2.2, 2.35, 3.28]}, "from_the_first_part_to_the_second_Å": [0.76, -0.92, 2.03], "furthest_move_of_a_host_atom": "O, by 0.75 Å"}, "deep_in_B": {"Al in place of Zr": {"distances_to_the_nearest_counter_ions_Å": [1.81, 1.86, 1.86, 1.9, 2.15, 2.62, 2.97, 3.39], "Bader_charge": 2.59}, "a vacancy of O": {"distances_of_the_nearest_counter_ions_from_the_empty_site_Å": [2.14, 2.19, 2.36, 3.28]}, "from_the_first_part_to_the_second_Å": [-0.75, -0.92, 2.03], "furthest_move_of_a_host_atom": "O, by 0.74 Å"}, "at_the_lowest_of_the_wall's_places": {"Al in place of Zr": {"distances_to_the_nearest_counter_ions_Å": [1.83, 1.88, 1.89, 1.93, 2.1, 2.72, 3.01, 3.13], "Bader_charge": 2.59}, "a vacancy of O": {"distances_of_the_nearest_counter_ions_from_the_empty_site_Å": [1.87, 2.15, 2.51, 2.99]}, "from_the_first_part_to_the_second_Å": [0.2, -0.78, 1.99], "furthest_move_of_a_host_atom": "O, by 1.63 Å"}}, "from_the_last_filled_level_to_the_first_empty_one_on_the_k-mesh_deep_in_A_deep_in_B_and_at_the_lowest_place_eV": {"about": "The charged sheet bends the bands across this cell, which can narrow these by 1 eV or more, and in a squat cell its images can widen them. So they're neither the crystal's gap nor a lone defect's level.", "r²SCAN+rVV10": [3.3, 3.36, 3.93], "HSE06": [4.35, 4.41, 4.97], "with_the_walls_and_no_defect": {"r²SCAN+rVV10": 4.28, "HSE06": 5.4}}, "structure_in_r²SCAN+rVV10": {"about": "The atoms within 3.9 Å of the first-named part of the defect at the lowest of the wall's places, in Å from it.", "atoms": ["Al 0.000 0.000 0.000", "O -0.573 -1.619 -0.627", "O 1.270 0.873 -1.070", "O 0.907 -0.814 1.440", "O -1.092 1.060 1.193", "O -1.202 0.972 -1.428", "O 1.445 1.827 1.401", "O -2.879 -0.740 0.448", "O 1.939 -1.699 -1.784", "Zr -2.398 2.165 -0.261", "Zr 0.073 2.326 -2.478", "Zr 2.459 0.204 2.443", "O -0.713 3.367 -0.478", "O -0.663 -0.994 -3.329", "Zr -2.645 0.069 2.376", "Zr 2.630 2.428 -0.182", "Zr -2.452 -2.632 -0.182", "Zr 0.067 -2.652 -2.451", "Zr -0.032 2.454 2.666", "Zr 0.080 -2.539 2.628", "Zr 2.599 0.008 -2.744", "Zr -2.504 -0.022 -2.863", "O -1.746 -1.593 3.005", "O 1.351 -3.438 1.199"]}, "notes_on_the_results": {"doubts": ["In 3 of the 7 relaxed structures, which are marked below, a host atom lies over 1 Å from its place in the clean cell, so the defect has changed its form there. Any value that rests on them includes that change, which in so narrow a cell can take in a whole layer of oxygen. Such a layer can be half reversed, so the wall's places are then only nominal, a lower form at one place may have been refused as another's, and one step's barrier isn't like for like with other defects'."]}, "run_times": ["r²SCAN+rVV10 relaxation of the unit cell in our DFT code, with starts or steps proposed by the learned potential PET-MAD, and its Berry phases (12 atoms): 42 s on 8 vCPUs (AMD EPYC).", "r²SCAN+rVV10 relaxations and elastic bands of a clean wall in our DFT code, with starts or steps proposed by the learned potential PET-MAD and a rough term for long-range fields (96 atoms): 1,912 s on 16 vCPUs (Intel Xeon).", "r²SCAN+rVV10 single points in our DFT code, with a search for lower electronic states, 3 runs (96 to 192 atoms): 589 to 2,017 s each on 16 vCPUs (AMD EPYC, Intel Xeon).", "r²SCAN+rVV10 relaxations and elastic bands of the clean wall in the defect's cell, in our DFT code, with starts or steps proposed by the learned potential PET-MAD (192 atoms): 2,374 s on 32 vCPUs (AMD EPYC).", "r²SCAN+rVV10 relaxations of the defect with the wall at one place, in our DFT code, with starts or steps proposed by the learned potential PET-MAD, 8 runs (191 atoms): 361 to 1,116 s each on 16 vCPUs (AMD EPYC, Intel Xeon).", "r²SCAN+rVV10 relaxations in our DFT code, where the defect's forms at the wall's places differed, from each other's, 2 runs (191 atoms): 528 to 1,542 s each on 16 vCPUs (AMD EPYC).", "a search by the learned potential PET-MAD for forms of the defect with one anion moved far, and r²SCAN+rVV10 relaxations in our DFT code of any low ones, 8 runs (191 atoms): 320 to 818 s each on 16 vCPUs (Intel Xeon).", "r²SCAN+rVV10 elastic bands of one step of the wall, in our DFT code, with starts or steps proposed by the learned potential PET-MAD, 4 runs (191 atoms): 1,773 to 3,248 s each on 16 vCPUs (Intel Xeon).", "r²SCAN relaxation of the unit cell in our DFT code, with starts or steps proposed by the learned potential PET-MAD, and its Berry phases (12 atoms): 49 s on 8 vCPUs (AMD EPYC).", "r²SCAN single points in our DFT code, with a search for lower electronic states, 2 runs (191 to 192 atoms): 1,275 to 3,847 s each on 16 vCPUs (Intel Xeon).", "PBEsol relaxation of the unit cell in our DFT code, with starts or steps proposed by the learned potential PET-MAD, and its Berry phases (12 atoms): 51 s on 8 vCPUs (AMD EPYC).", "PBEsol single points in our DFT code, with a search for lower electronic states, 2 runs (191 to 192 atoms): 203 to 610 s each on 16 vCPUs (AMD EPYC).", "LDA relaxation of the unit cell in our DFT code, with starts or steps proposed by the learned potential PET-MAD, and its Berry phases (12 atoms): 42 s on 8 vCPUs (AMD EPYC).", "LDA single points in our DFT code, with a search for lower electronic states, 2 runs (191 to 192 atoms): 201 to 313 s each on 16 vCPUs (AMD EPYC).", "HSE06 relaxation of the unit cell in our DFT code, with starts or steps proposed by the learned potential PET-MAD (12 atoms): 51 s on 8 vCPUs (AMD EPYC).", "HSE06 single points in our DFT code, with a search for lower electronic states, 2 runs (191 to 192 atoms): 3,836 to 12,206 s each on 32 vCPUs (Intel Xeon)."]}